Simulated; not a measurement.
{"pair": "Ag–In", "atomic_numbers": [47, 49], "series": ["Short-range repulsion between Ag and another atom", "Short-range repulsion between In and another atom"], "about": "The energy of two neutral atoms as they're pushed together, over that of the separate atoms in the same method. It sets how an ion scatters and slows in plasma etching, sputtering and implantation. Each value is that of the lowest electronic state found with the nuclei at rest. A real collision can be too fast to stay in that state, and can eject electrons, and in a solid the neighbours change the last few eV.", "method": "All-electron calculations in PySCF, spin-unrestricted, with scalar relativity (spin-free X2C), Gaussian nuclei, density fitting and no spin–orbit coupling. The basis is Dyall's uncontracted all-electron triple-zeta one, to which we added even-tempered diffuse functions, and d and f functions in its gaps. It has no counterpoise correction. Of the functionals, r²SCAN is the main one, and only ωB97M-V has a term for dispersion.", "search": "At each distance r²SCAN searched the spins and the numbers of filled σ, π, δ and φ orbitals, in the like double-zeta basis, with real orbitals and the symmetry C2v. It moved one electron at a time, tried the neighbouring distances' configurations and orbitals, and tried opposite spins on the two atoms. The other methods ranked up to twelve of its configurations within 2 eV of its lowest, in that basis. Its own lowest few and each of theirs were then run in the triple-zeta basis, where each method gives its lowest. They all start from r²SCAN's orbitals, so they can miss a state that it puts higher or lacks, as where Hartree–Fock would part the two spins further, or slide into another of the same symmetry. No solution's stability was tested, so one may be a saddle point, and too high. For each free atom, up to eight within 2 eV were run in every method. A d-block atom was also run from every high-spin filling of its s and d orbitals, and of their hybrids. Under about 100 eV, Hartree–Fock then made a like search of its own for the pair, and gives the lower of its two results. MP2 and CCSD(T) weren't run on that search's states.", "correlated_methods": "CCSD(T) is unrestricted MP2 in the triple-zeta basis, plus the difference between CCSD(T) and MP2 in the double-zeta one, without its highest empty orbitals. For the pair it's the lowest over the configurations that are lowest in r²SCAN, ωB97M-V or MP2. A run with an amplitude over 0.6 has broken down, and isn't counted, for the pair or for an atom. CCSD(T) also needs the same Hartree–Fock determinant in both bases. So under 100 eV it isn't given where a jump in the difference between their MP2 correlation energies suggests otherwise, as at about 0.2% of points. MP2 and CCSD(T) correlate the outer 24 of the 96 electrons, and are given only at distances where a gap still lies between those and the rest. In MP2 tests of four heavy pairs that freeze shallow shells, that raised the repulsion by up to 4% at 20 to 110 eV, and by up to 16% at a few eV.", "formulas": "ZBL, Kr–C and Molière aren't calculations of this pair. They're the general screened Coulomb formulas that simulators of sputtering and implantation use, with the last two on Firsov's screening length, as in SDTrimSP's manual (Mutzke et al., report IPP 2019-02).", "numerical_checks": "A sample of 89 pairs was searched again, about twice as widely. Atoms with open d shells are the hardest to search, and there is one such atom in 39 of those pairs, and two in 14. Of the sample's 1845 distances, the second search was over 0.05 eV lower at 5 (at worst by 0.08 eV, for Mg–La at 2.2 Å, or 4% of its energy of 2.11 eV), and the first at 4 (at worst by 0.12 eV, for Br–Zr at 2 Å, or 7.1% of its energy of -1.67 eV). At 24 test geometries of 12 pairs, a much finer grid, exact integrals on the same density, and dropping fewer nearly dependent functions each moved r²SCAN's repulsion by at most 0.004 eV, and at most 0.7%.", "lab_check": "This sort of pair hasn't been checked against measurements, which we have only for pairs of noble gases. Pairs of noble gases missed our check against 26 curves of 14 pairs, which were fitted to the scattering of fast beams between 1954 and 1974, and mostly come from one review (Leonas, Sov. Phys. Usp. 15, 266 (1973)). At the middles of those curves, from 0.4 to 78 eV, r²SCAN's closest approach is off by a mean 5.4% (the mark was 5%, the signed mean is +3.7% and the worst 13%), CCSD(T)'s by 5.4% and the ZBL formula's by 9.7%. In its changes between pairs, of a mean 0.61 Å, r²SCAN is off by 21% (the mark was a third), with the right sign in 219 of the 222 over 0.1 Å.", "free_atoms_in_r²SCAN": {"Ag": {"spin": 1, "highest_filled_level_eV": -4.94}, "In": {"spin": 1, "highest_filled_level_eV": -3.06}}, "energies_eV": [{"distance_Å": 0.35, "r²SCAN": 8834.8, "LDA": 8808.8, "PBE0": 8829.0, "ωB97M-V": 8834.5, "Hartree–Fock": 8849.7, "ZBL": 8973.5, "Kr–C": 8354.2, "Molière": 9398.0}, {"distance_Å": 0.4, "r²SCAN": 6093.2, "LDA": 6071.5, "PBE0": 6089.1, "ωB97M-V": 6093.4, "Hartree–Fock": 6107.9, "ZBL": 6196.4, "Kr–C": 5734.4, "Molière": 6744.9}, {"distance_Å": 0.45, "r²SCAN": 4401.4, "LDA": 4383.2, "PBE0": 4398.5, "ωB97M-V": 4402.2, "Hartree–Fock": 4416.6, "ZBL": 4399.3, "Kr–C": 4041.0, "Molière": 4945.5}, {"distance_Å": 0.5, "r²SCAN": 3277.6, "LDA": 3263.8, "PBE0": 3275.8, "ωB97M-V": 3279.0, "Hartree–Fock": 3289.2, "ZBL": 3194.5, "Kr–C": 2910.5, "Molière": 3683.6}, {"distance_Å": 0.6, "r²SCAN": 1869.5, "LDA": 1857.4, "PBE0": 1867.8, "ωB97M-V": 1870.5, "Hartree–Fock": 1881.3, "ZBL": 1775.2, "Kr–C": 1590.6, "Molière": 2112.9}, {"distance_Å": 0.7, "r²SCAN": 1070.2, "LDA": 1061.3, "PBE0": 1069.1, "ωB97M-V": 1071.5, "Hartree–Fock": 1079.4, "ZBL": 1039.8, "Kr–C": 916.7, "Molière": 1250.0}, {"distance_Å": 0.8, "r²SCAN": 639.5, "LDA": 633.3, "PBE0": 639.2, "ωB97M-V": 640.9, "Hartree–Fock": 646.7, "ZBL": 633.4, "Kr–C": 549.0, "Molière": 755.6}, {"distance_Å": 0.9, "r²SCAN": 402.5, "LDA": 397.9, "PBE0": 402.6, "ωB97M-V": 404.1, "Hartree–Fock": 408.7, "MP2": 405.1, "CCSD(T)": 406.0, "ZBL": 397.9, "Kr–C": 338.2, "Molière": 464.1}, {"distance_Å": 1.0, "r²SCAN": 259.9, "LDA": 256.3, "PBE0": 260.1, "ωB97M-V": 261.2, "Hartree–Fock": 264.9, "MP2": 261.7, "CCSD(T)": 262.4, "ZBL": 256.5, "Kr–C": 212.7, "Molière": 288.7}, {"distance_Å": 1.1, "r²SCAN": 170.0, "LDA": 167.1, "PBE0": 170.5, "ωB97M-V": 171.3, "Hartree–Fock": 174.7, "MP2": 171.5, "CCSD(T)": 172.1, "ZBL": 169.1, "Kr–C": 135.9, "Molière": 181.4}, {"distance_Å": 1.2, "r²SCAN": 111.6, "LDA": 109.1, "PBE0": 112.1, "ωB97M-V": 112.8, "Hartree–Fock": 116.2, "MP2": 112.5, "CCSD(T)": 113.3, "ZBL": 113.8, "Kr–C": 87.88, "Molière": 114.9}, {"distance_Å": 1.3, "r²SCAN": 72.59, "LDA": 70.57, "PBE0": 73.02, "ωB97M-V": 73.56, "Hartree–Fock": 76.04, "MP2": 72.76, "CCSD(T)": 73.54, "ZBL": 77.93, "Kr–C": 57.35, "Molière": 73.32}, {"distance_Å": 1.4, "r²SCAN": 46.57, "LDA": 44.89, "PBE0": 47.01, "ωB97M-V": 47.47, "Hartree–Fock": 49.47, "MP2": 46.41, "CCSD(T)": 47.18, "ZBL": 54.28, "Kr–C": 37.71, "Molière": 47.05}, {"distance_Å": 1.5, "r²SCAN": 29.68, "LDA": 28.19, "PBE0": 30.12, "ωB97M-V": 30.49, "Hartree–Fock": 32.12, "MP2": 29.42, "CCSD(T)": 30.12, "ZBL": 38.38, "Kr–C": 24.95, "Molière": 30.35}, {"distance_Å": 1.6, "r²SCAN": 18.67, "LDA": 17.16, "PBE0": 19.08, "ωB97M-V": 19.36, "Hartree–Fock": 20.91, "MP2": 18.17, "CCSD(T)": 18.83, "ZBL": 27.52, "Kr–C": 16.59, "Molière": 19.67}, {"distance_Å": 1.8, "r²SCAN": 6.542, "LDA": 5.331, "PBE0": 6.942, "ωB97M-V": 7.127, "Hartree–Fock": 8.848, "MP2": 6.138, "CCSD(T)": 6.673, "ZBL": 14.66, "Kr–C": 7.428, "Molière": 8.351}, {"distance_Å": 2.0, "r²SCAN": 1.354, "LDA": 0.339, "PBE0": 1.713, "ωB97M-V": 1.829, "Hartree–Fock": 3.644, "MP2": 1.069, "CCSD(T)": 1.477, "ZBL": 8.118, "Kr–C": 3.369, "Molière": 3.59}, {"distance_Å": 2.2, "r²SCAN": -0.829, "LDA": -1.703, "PBE0": -0.527, "ωB97M-V": -0.463, "Hartree–Fock": 1.247, "MP2": -1.006, "CCSD(T)": -0.718, "ZBL": 4.634, "Kr–C": 1.544, "Molière": 1.559}, {"distance_Å": 2.4, "r²SCAN": -1.681, "LDA": -2.448, "PBE0": -1.437, "ωB97M-V": -1.407, "Hartree–Fock": 0.139, "MP2": -1.773, "CCSD(T)": -1.589, "ZBL": 2.707, "Kr–C": 0.714, "Molière": 0.683}], "closest_approach": {"about": "The turning point of a head-on collision with that energy in the centre-of-mass frame, by interpolating each method's energies.", "values": [{"energy_eV": 1, "distance_Å": {"r²SCAN": 2.023, "LDA": 1.96, "PBE0": 2.047, "ωB97M-V": 2.055, "Hartree–Fock": 2.229, "MP2": 2.005, "CCSD(T)": 2.031, "ZBL": 2.787, "Kr–C": 2.312, "Molière": 2.307}, "formulas'_errors_in_%_of_r²SCAN's_distance": {"ZBL": 37.8, "Kr–C": 14.3, "Molière": 14.1}, "of_the_methods_but_Hartree–Fock": {"spread_in_%_of_r²SCAN's_distance": 4.7, "against_ZBL": "all stop the atoms closer together"}}, {"energy_eV": 3, "distance_Å": {"r²SCAN": 1.916, "LDA": 1.873, "PBE0": 1.933, "ωB97M-V": 1.939, "Hartree–Fock": 2.041, "MP2": 1.902, "CCSD(T)": 1.921, "ZBL": 2.361, "Kr–C": 2.03, "Molière": 2.043}, "formulas'_errors_in_%_of_r²SCAN's_distance": {"ZBL": 23.2, "Kr–C": 5.9, "Molière": 6.6}, "of_the_methods_but_Hartree–Fock": {"spread_in_%_of_r²SCAN's_distance": 3.5, "against_ZBL": "all stop the atoms closer together"}}, {"energy_eV": 10, "distance_Å": {"r²SCAN": 1.724, "LDA": 1.699, "PBE0": 1.731, "ωB97M-V": 1.736, "Hartree–Fock": 1.772, "MP2": 1.715, "CCSD(T)": 1.726, "ZBL": 1.928, "Kr–C": 1.726, "Molière": 1.758}, "formulas'_errors_in_%_of_r²SCAN's_distance": {"ZBL": 11.9, "Kr–C": 0.1, "Molière": 2.0}, "of_the_methods_but_Hartree–Fock": {"spread_in_%_of_r²SCAN's_distance": 2.1, "against_ZBL": "all stop the atoms closer together"}}, {"energy_eV": 30, "distance_Å": {"r²SCAN": 1.498, "LDA": 1.487, "PBE0": 1.501, "ωB97M-V": 1.504, "Hartree–Fock": 1.516, "MP2": 1.496, "CCSD(T)": 1.501, "ZBL": 1.574, "Kr–C": 1.455, "Molière": 1.503}, "formulas'_errors_in_%_of_r²SCAN's_distance": {"ZBL": 5.1, "Kr–C": -2.8, "Molière": 0.3}, "of_the_methods_but_Hartree–Fock": {"spread_in_%_of_r²SCAN's_distance": 1.1, "against_ZBL": "all stop the atoms closer together"}}, {"energy_eV": 100, "distance_Å": {"r²SCAN": 1.226, "LDA": 1.22, "PBE0": 1.227, "ωB97M-V": 1.229, "Hartree–Fock": 1.236, "MP2": 1.227, "CCSD(T)": 1.229, "ZBL": 1.234, "Kr–C": 1.17, "Molière": 1.231}, "formulas'_errors_in_%_of_r²SCAN's_distance": {"ZBL": 0.6, "Kr–C": -4.5, "Molière": 0.4}, "of_the_methods_but_Hartree–Fock": {"spread_in_%_of_r²SCAN's_distance": 0.7, "against_ZBL": "all stop the atoms closer together"}}, {"energy_eV": 300, "distance_Å": {"r²SCAN": 0.967, "LDA": 0.964, "PBE0": 0.967, "ωB97M-V": 0.968, "Hartree–Fock": 0.971, "MP2": 0.968, "CCSD(T)": 0.969, "ZBL": 0.964, "Kr–C": 0.925, "Molière": 0.992}, "formulas'_errors_in_%_of_r²SCAN's_distance": {"ZBL": -0.3, "Kr–C": -4.3, "Molière": 2.6}, "of_the_methods_but_Hartree–Fock": {"spread_in_%_of_r²SCAN's_distance": 0.5, "against_ZBL": "all stop the atoms farther apart"}}, {"energy_eV": 1000, "distance_Å": {"r²SCAN": 0.713, "LDA": 0.711, "PBE0": 0.713, "ωB97M-V": 0.713, "Hartree–Fock": 0.714, "ZBL": 0.708, "Kr–C": 0.684, "Molière": 0.744}, "formulas'_errors_in_%_of_r²SCAN's_distance": {"ZBL": -0.7, "Kr–C": -4.1, "Molière": 4.4}, "of_the_methods_but_Hartree–Fock": {"spread_in_%_of_r²SCAN's_distance": 0.3, "against_ZBL": "all stop the atoms farther apart"}}, {"energy_eV": 3000, "distance_Å": {"r²SCAN": 0.515, "LDA": 0.515, "PBE0": 0.515, "ωB97M-V": 0.515, "Hartree–Fock": 0.516, "ZBL": 0.51, "Kr–C": 0.4953, "Molière": 0.536}, "formulas'_errors_in_%_of_r²SCAN's_distance": {"ZBL": -1.0, "Kr–C": -3.9, "Molière": 4.0}, "of_the_methods_but_Hartree–Fock": {"spread_in_%_of_r²SCAN's_distance": 0.2, "against_ZBL": "all stop the atoms farther apart"}}]}, "momentum_transfer_cross_section": {"about": "The classical scattering integral of 1 − cos θ over the impact area, at that energy in the centre-of-mass frame, by our own quadrature. A calculated curve counts only where it's positive, so the pair's attraction is left out. The nuclear stopping is the energy that the moving atom loses to one at rest, integrated over the impact area, and so is that area times half its loss in a head-on collision. It's for the elements' mean masses, and leaves out electronic stopping.", "values": [{"energy_eV": 100, "area_Å²": {"r²SCAN": 5.38, "LDA": 5.34, "PBE0": 5.39, "ωB97M-V": 5.41, "Hartree–Fock": 5.45, "MP2": 5.39, "CCSD(T)": 5.41, "ZBL": 5.52, "Kr–C": 4.91, "Molière": 5.36}, "formulas'_errors_in_%_of_r²SCAN's_area": {"ZBL": 2.6, "Kr–C": -8.8, "Molière": -0.5}, "nuclear_stopping": {"Ag on In": {"energy_in_the_laboratory_eV": 194, "eV_Å²": {"r²SCAN": 522.0, "ZBL": 535.0}}, "In on Ag": {"energy_in_the_laboratory_eV": 206, "eV_Å²": {"r²SCAN": 555.0, "ZBL": 570.0}}}}, {"energy_eV": 300, "area_Å²": {"r²SCAN": 3.48, "LDA": 3.46, "PBE0": 3.49, "ωB97M-V": 3.49, "Hartree–Fock": 3.51, "MP2": 3.5, "CCSD(T)": 3.5, "ZBL": 3.44, "Kr–C": 3.16, "Molière": 3.57}, "formulas'_errors_in_%_of_r²SCAN's_area": {"ZBL": -1.3, "Kr–C": -9.4, "Molière": 2.6}, "nuclear_stopping": {"Ag on In": {"energy_in_the_laboratory_eV": 582, "eV_Å²": {"r²SCAN": 1010.0, "ZBL": 1000.0}}, "In on Ag": {"energy_in_the_laboratory_eV": 619, "eV_Å²": {"r²SCAN": 1080.0, "ZBL": 1060.0}}}}, {"energy_eV": 1000, "area_Å²": {"r²SCAN": 1.94, "LDA": 1.93, "PBE0": 1.94, "ωB97M-V": 1.94, "Hartree–Fock": 1.95, "ZBL": 1.92, "Kr–C": 1.79, "Molière": 2.1}, "formulas'_errors_in_%_of_r²SCAN's_area": {"ZBL": -1.2, "Kr–C": -7.9, "Molière": 8.1}, "nuclear_stopping": {"Ag on In": {"energy_in_the_laboratory_eV": 1939, "eV_Å²": {"r²SCAN": 1880.0, "ZBL": 1860.0}}, "In on Ag": {"energy_in_the_laboratory_eV": 2064, "eV_Å²": {"r²SCAN": 2000.0, "ZBL": 1980.0}}}}, {"energy_eV": 3000, "area_Å²": {"r²SCAN": 1.06, "LDA": 1.06, "PBE0": 1.06, "ωB97M-V": 1.06, "Hartree–Fock": 1.07, "ZBL": 1.04, "Kr–C": 0.974, "Molière": 1.15}, "formulas'_errors_in_%_of_r²SCAN's_area": {"ZBL": -2.7, "Kr–C": -8.5, "Molière": 8.4}, "nuclear_stopping": {"Ag on In": {"energy_in_the_laboratory_eV": 5818, "eV_Å²": {"r²SCAN": 3090.0, "ZBL": 3010.0}}, "In on Ag": {"energy_in_the_laboratory_eV": 6193, "eV_Å²": {"r²SCAN": 3290.0, "ZBL": 3210.0}}}}]}, "electronic_states": {"about": "In r²SCAN. The screening is the energy as a share of the bare nuclei's repulsion. The spin is the excess of electrons with one spin over those with the other, or 2S. Where S² is well over S(S + 1), the determinant mixes several spin states, and its spin needn't be the true ground state's. Other methods' spins are given where their lowest configuration's differs. A dipole is positive if the second atom's end is. The next configuration's energy is over the lowest's, and is given only where one that was run lies within 1 eV. It has to differ in its numbers of σ, π, δ or φ electrons, or of doubly filled orbitals.", "values": [{"distance_Å": 0.35, "screening": 0.0932, "electrons": "36 σ, 38 π, 18 δ, 4 φ", "spin": 4, "S²": 6.03, "highest_filled_level_eV": -5.37, "dipole_D": -0.78, "starts_tried": 16}, {"distance_Å": 0.4, "screening": 0.0735, "electrons": "36 σ, 37 π, 19 δ, 4 φ", "spin": 2, "S²": 2.01, "highest_filled_level_eV": -4.0, "dipole_D": -0.96, "next_configuration_eV": 0.74, "starts_tried": 21}, {"distance_Å": 0.45, "screening": 0.0597, "electrons": "36 σ, 36 π, 20 δ, 4 φ", "spin": 0, "S²": 0.0, "highest_filled_level_eV": -3.88, "dipole_D": -1.02, "spin_in_other_methods": {"Hartree–Fock": 2}, "starts_tried": 24}, {"distance_Å": 0.5, "screening": 0.0494, "electrons": "37 σ, 38 π, 19 δ, 2 φ", "spin": 6, "S²": 12.01, "highest_filled_level_eV": -5.19, "dipole_D": -0.78, "next_configuration_eV": 0.29, "starts_tried": 28}, {"distance_Å": 0.6, "screening": 0.0338, "electrons": "38 σ, 40 π, 18 δ", "spin": 0, "S²": 1.02, "highest_filled_level_eV": -4.65, "dipole_D": 0.74, "spin_in_other_methods": {"LDA": 2, "PBE0": 2, "ωB97M-V": 2, "Hartree–Fock": 2}, "next_configuration_eV": 0.57, "starts_tried": 23}, {"distance_Å": 0.7, "screening": 0.0226, "electrons": "38 σ, 42 π, 16 δ", "spin": 2, "S²": 2.01, "highest_filled_level_eV": -3.35, "dipole_D": 0.62, "next_configuration_eV": 0.92, "starts_tried": 20}, {"distance_Å": 0.8, "screening": 0.0154, "electrons": "38 σ, 42 π, 16 δ", "spin": 2, "S²": 2.01, "highest_filled_level_eV": -5.57, "dipole_D": 0.71, "starts_tried": 12}, {"distance_Å": 0.9, "screening": 0.0109, "electrons": "37 σ, 43 π, 16 δ", "spin": 2, "S²": 2.01, "highest_filled_level_eV": -5.88, "dipole_D": -0.39, "next_configuration_eV": 0.57, "starts_tried": 12}, {"distance_Å": 1.0, "screening": 0.00784, "electrons": "37 σ, 43 π, 16 δ", "spin": 2, "S²": 2.01, "highest_filled_level_eV": -5.61, "dipole_D": -0.24, "next_configuration_eV": 0.26, "starts_tried": 12}, {"distance_Å": 1.1, "screening": 0.00564, "electrons": "38 σ, 42 π, 16 δ", "spin": 2, "S²": 2.02, "highest_filled_level_eV": -5.55, "dipole_D": 0.67, "next_configuration_eV": 0.8, "starts_tried": 13}, {"distance_Å": 1.2, "screening": 0.00404, "electrons": "38 σ, 42 π, 16 δ", "spin": 2, "S²": 2.03, "highest_filled_level_eV": -5.05, "dipole_D": -0.23, "starts_tried": 15}, {"distance_Å": 1.3, "screening": 0.00285, "electrons": "38 σ, 42 π, 16 δ", "spin": 2, "S²": 2.04, "highest_filled_level_eV": -4.37, "dipole_D": -0.66, "next_configuration_eV": 0.14, "starts_tried": 16}, {"distance_Å": 1.4, "screening": 0.00197, "electrons": "39 σ, 41 π, 16 δ", "spin": 2, "S²": 2.01, "highest_filled_level_eV": -4.18, "dipole_D": 0.59, "next_configuration_eV": 0.43, "starts_tried": 12}, {"distance_Å": 1.5, "screening": 0.00134, "electrons": "39 σ, 41 π, 16 δ", "spin": 2, "S²": 2.01, "highest_filled_level_eV": -3.95, "dipole_D": 0.46, "spin_in_other_methods": {"LDA": 0, "MP2": 0}, "next_configuration_eV": 0.25, "starts_tried": 12}, {"distance_Å": 1.6, "screening": 0.000901, "electrons": "40 σ, 40 π, 16 δ", "spin": 0, "S²": 0.0, "highest_filled_level_eV": -4.0, "dipole_D": 0.63, "spin_in_other_methods": {"Hartree–Fock": 2}, "next_configuration_eV": 0.08, "starts_tried": 11}, {"distance_Å": 1.8, "screening": 0.000355, "electrons": "40 σ, 40 π, 16 δ", "spin": 0, "S²": 0.0, "highest_filled_level_eV": -4.18, "dipole_D": 0.43, "spin_in_other_methods": {"Hartree–Fock": 2}, "next_configuration_eV": 0.51, "starts_tried": 8}, {"distance_Å": 2.0, "screening": 8.17e-05, "electrons": "40 σ, 40 π, 16 δ", "spin": 0, "S²": 0.0, "highest_filled_level_eV": -4.29, "dipole_D": 0.39, "spin_in_other_methods": {"Hartree–Fock": 2}, "next_configuration_eV": 0.79, "starts_tried": 8}, {"distance_Å": 2.2, "screening": -5.5e-05, "electrons": "40 σ, 40 π, 16 δ", "spin": 0, "S²": 0.0, "highest_filled_level_eV": -4.35, "dipole_D": 0.5, "next_configuration_eV": 0.98, "starts_tried": 8}, {"distance_Å": 2.4, "screening": -0.000122, "electrons": "40 σ, 40 π, 16 δ", "spin": 0, "S²": 0.0, "highest_filled_level_eV": -4.37, "dipole_D": 0.77, "starts_tried": 8}]}, "convergence_with_the_basis": [{"distance_Å": 0.5, "r²SCAN_eV": {"double_zeta": 3308.0, "triple_zeta": 3277.6, "quadruple_zeta": 3259.2}, "triple_over_quadruple_in_%": 0.6}, {"distance_Å": 1.0, "r²SCAN_eV": {"double_zeta": 265.0, "triple_zeta": 259.9, "quadruple_zeta": 258.8}, "triple_over_quadruple_in_%": 0.4}, {"distance_Å": 1.5, "r²SCAN_eV": {"double_zeta": 30.08, "triple_zeta": 29.68, "quadruple_zeta": 29.58}, "triple_over_quadruple_in_%": 0.3}, {"distance_Å": 2.0, "r²SCAN_eV": {"double_zeta": 1.399, "triple_zeta": 1.354, "quadruple_zeta": 1.338}, "triple_over_quadruple_in_%": 1.2}], "against_VASP": {"about": "How close VASP's PAW files can come. These are other runs than those above: r²SCAN without spin and with Fermi smearing of 0.3 eV, for the pair and its atoms, so that both codes treat spin and occupations alike. The values are free energies. VASP had its PBE-made files, a cubic box of 11 Å and the stated cutoff. Its error is against PySCF with all electrons, and includes those of its frozen cores, its overlapping spheres, its cutoff and its box, and that of PySCF's basis. The box's reached 3.5% in tests with Cs, at 3 eV. VASP's error is given as a percentage only where the all-electron repulsion is over 3 eV. A null is a run that didn't converge or finish, as VASP's may not where its spheres overlap far.", "values": [{"distance_Å": 1.0, "all_electrons_eV": 260.0, "VASP_eV": {"Ag and In at 400 eV": 34.39, "Ag_pv and In_d at 400 eV": 119.4, "Ag_sv_GW and In_sv_GW at 900 eV": 287.2}, "error_in_%": {"Ag and In at 400 eV": -86.8, "Ag_pv and In_d at 400 eV": -54.1, "Ag_sv_GW and In_sv_GW at 900 eV": 10.4}}, {"distance_Å": 1.1, "all_electrons_eV": 170.6, "VASP_eV": {"Ag and In at 400 eV": 22.88, "Ag_pv and In_d at 400 eV": 76.62, "Ag_sv_GW and In_sv_GW at 900 eV": 174.2}, "error_in_%": {"Ag and In at 400 eV": -86.6, "Ag_pv and In_d at 400 eV": -55.1, "Ag_sv_GW and In_sv_GW at 900 eV": 2.1}}, {"distance_Å": 1.2, "all_electrons_eV": 112.1, "VASP_eV": {"Ag and In at 400 eV": 16.17, "Ag_pv and In_d at 400 eV": 53.55, "Ag_sv_GW and In_sv_GW at 900 eV": 109.3}, "error_in_%": {"Ag and In at 400 eV": -85.6, "Ag_pv and In_d at 400 eV": -52.2, "Ag_sv_GW and In_sv_GW at 900 eV": -2.5}}, {"distance_Å": 1.3, "all_electrons_eV": 72.76, "VASP_eV": {"Ag and In at 400 eV": 12.31, "Ag_pv and In_d at 400 eV": 39.92, "Ag_sv_GW and In_sv_GW at 900 eV": 70.73}, "error_in_%": {"Ag and In at 400 eV": -83.1, "Ag_pv and In_d at 400 eV": -45.1, "Ag_sv_GW and In_sv_GW at 900 eV": -2.8}}, {"distance_Å": 1.4, "all_electrons_eV": 46.73, "VASP_eV": {"Ag and In at 400 eV": 9.998, "Ag_pv and In_d at 400 eV": 30.41, "Ag_sv_GW and In_sv_GW at 900 eV": 46.05}, "error_in_%": {"Ag and In at 400 eV": -78.6, "Ag_pv and In_d at 400 eV": -34.9, "Ag_sv_GW and In_sv_GW at 900 eV": -1.5}}, {"distance_Å": 1.5, "all_electrons_eV": 29.76, "VASP_eV": {"Ag and In at 400 eV": 8.336, "Ag_pv and In_d at 400 eV": 22.73, "Ag_sv_GW and In_sv_GW at 900 eV": 29.65}, "error_in_%": {"Ag and In at 400 eV": -72.0, "Ag_pv and In_d at 400 eV": -23.6, "Ag_sv_GW and In_sv_GW at 900 eV": -0.4}}, {"distance_Å": 1.6, "all_electrons_eV": 18.7, "VASP_eV": {"Ag and In at 400 eV": 6.787, "Ag_pv and In_d at 400 eV": 16.21, "Ag_sv_GW and In_sv_GW at 900 eV": 18.73}, "error_in_%": {"Ag and In at 400 eV": -63.7, "Ag_pv and In_d at 400 eV": -13.3, "Ag_sv_GW and In_sv_GW at 900 eV": 0.1}}, {"distance_Å": 1.8, "all_electrons_eV": 6.733, "VASP_eV": {"Ag and In at 400 eV": 3.571, "Ag_pv and In_d at 400 eV": 6.713, "Ag_sv_GW and In_sv_GW at 900 eV": 6.745}, "error_in_%": {"Ag and In at 400 eV": -47.0, "Ag_pv and In_d at 400 eV": -0.3, "Ag_sv_GW and In_sv_GW at 900 eV": 0.2}}, {"distance_Å": 2.0, "all_electrons_eV": 1.606, "VASP_eV": {"Ag and In at 400 eV": 0.918, "Ag_pv and In_d at 400 eV": 1.677, "Ag_sv_GW and In_sv_GW at 900 eV": 1.6}}, {"distance_Å": 2.2, "all_electrons_eV": -0.55, "VASP_eV": {"Ag and In at 400 eV": -0.692, "Ag_pv and In_d at 400 eV": -0.53, "Ag_sv_GW and In_sv_GW at 900 eV": -0.558}}, {"distance_Å": 2.4, "all_electrons_eV": -1.392, "VASP_eV": {"Ag and In at 400 eV": -1.438, "Ag_pv and In_d at 400 eV": -1.391, "Ag_sv_GW and In_sv_GW at 900 eV": -1.395}}]}, "run_times": ["a free atom's levels in PySCF, in r²SCAN and then Hartree–Fock, to choose its frozen core, 2 runs (1 atoms): 3 to 4 s each on 16 vCPUs (AMD EPYC).", "all-electron runs of a free atom in PySCF: a search of its configurations in r²SCAN, and then LDA, PBE0, ωB97M-V, Hartree–Fock, MP2 and CCSD(T), 2 runs (1 atoms): 29 to 30 s each on 16 vCPUs (AMD EPYC).", "all-electron runs of the pair at each distance in PySCF: a search of its configurations in r²SCAN, and then LDA, PBE0, ωB97M-V, Hartree–Fock, MP2 and CCSD(T) (2 atoms): 4,459 s on 32 vCPUs (AMD EPYC).", "a search of the pair's configurations, in all-electron Hartree–Fock in PySCF (2 atoms): 1,958 s on 16 vCPUs (AMD EPYC).", "all-electron runs of a free atom in PySCF, from each high-spin filling of its s and d orbitals: r²SCAN, LDA, PBE0, ωB97M-V, Hartree–Fock, MP2 and CCSD(T) (1 atoms): 32 s on 16 vCPUs (Intel Xeon).", "all-electron r²SCAN single points without spin in PySCF, of the pair and its atoms (2 atoms): 191 s on 16 vCPUs (Intel Xeon)."]}